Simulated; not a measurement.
{"formula": "CaAg5Al7", "space_group": "Imm2", "property": "relaxed structure and formation energy", "method": {"name": "r²SCAN", "program": "dft", "known_error": "On alloys and other crystals with few anions or none in our tests, it missed measured formation enthalpies by 0.05 eV per atom and volumes by 1.5% on average. Its competing phases and elements may have used one too. Put on one zero, their energies agreed within 0.13 meV per atom in nine of ten, but about one magnetic run in fifty ended in another state."}, "notes": ["A learned potential took the relaxation's first steps, and DFT finished it. No distortion of lower symmetry was looked for, except any that an order of spins or orbitals brings, so the crystal may be unstable against one.", "The hull is built from a list of measured and predicted phases of these elements, in the same method. Most of those were relaxed by a learned potential and then loosely by DFT, which in a few left the potential's cell as it was.", "In our tests the cohesive energies of 22 transition metals missed by 0.4 eV per atom on average, and a compound carries its elements' errors in proportion.", "The states at the Fermi level are averaged over about 0.1 eV.", "A label such as Ag1 counts that element's sites, in the structure's order.", "The formation energy is relative to fcc Ca, fcc Ag and fcc Al.", "Our list of phases has no other structure of this formula, so none was compared."], "structure": {"cell": {"a": 5.495, "b": 9.216, "c": 9.086}, "sites": [["Ca", "2a", 0, 0, 0], ["Ag", "2b", 0, 0.5, 0.2945], ["Ag", "8e", 0.2488, 0.2578, 0.7462], ["Al", "2a", 0, 0, 0.3555], ["Al", "2a", 0, 0, 0.6472], ["Al", "2b", 0, 0.5, 0.7289], ["Al", "4d", 0, 0.2787, 0.4954], ["Al", "4d", 0, 0.355, 0.0062]], "relaxed_in": "r²SCAN", "before_relaxation": {"source": "a calculated one from the Alexandria database", "space_group": "Imm2", "cell": {"a": 5.503, "b": 9.401, "c": 9.119}, "sites": [["Ca", "2a", 0, 0, 0], ["Ag", "2b", 0, 0.5, 0.2914], ["Ag", "8e", 0.2491, 0.259, 0.7466], ["Al", "2a", 0, 0, 0.3581], ["Al", "2a", 0, 0, 0.6484], ["Al", "2b", 0, 0.5, 0.7229], ["Al", "4d", 0, 0.2857, 0.4953], ["Al", "4d", 0, 0.3546, 0.006]]}}, "values": {"formation_energy_eV_per_atom": -0.148, "energy_above_hull_meV_per_atom": 13, "cohesive_energy_eV_per_atom": 3.35, "band_gap_eV": 0.0, "states_at_fermi_level_per_eV_per_atom": 0.24, "unenhanced_sommerfeld_coefficient_mJ_per_K2_per_mol_of_atoms": 0.56, "density_g_per_cm3": 5.55, "volume_Å3_per_atom": 17.7, "magnetic_order": "none", "dimensions_of_bonding": 3, "is_polar": true, "nearest_neighbours_Å": {"Ag–Al": 2.62, "Al–Al": 2.65, "Ca–Al": 3.21}, "neighbours": {"Ca": "10 Al at 3.21 to 3.45 Å and 10 Ag (2 at 3.32, 4 at 3.45 and 4 at 3.58 Å)", "Ag1": "6 Al (2 at 2.74, 2 at 2.94 and 2 at 3.06 Å), 4 Ag at 2.78 Å and 2 Ca at 3.32 Å [distorted icosahedron]", "Ag2": "7 Al at 2.62 to 2.89 Å, 3 Ag (1 at 2.73, 1 at 2.76 and 1 at 2.78 Å) and 2 Ca at 3.45 and 3.58 Å [icosahedron]", "Al1": "5 Al (1 at 2.65, 2 at 2.87 and 2 at 2.98 Å), 4 Ag at 2.81 Å and 1 Ca at 3.23 Å", "Al2": "7 Al (1 at 2.65, 2 at 2.91 and 4 at 3.31 Å), 6 Ag (4 at 2.89 and 2 at 3.06 Å) and 1 Ca at 3.21 Å", "Al3": "4 Ag at 2.62 Å, 6 Al (2 at 2.85, 2 at 2.94 and 2 at 2.98 Å) and 2 Ca at 3.45 Å", "Al4": "5 Ag (2 at 2.66, 2 at 2.67 and 1 at 2.74 Å), 5 Al at 2.87 to 3.01 Å and 2 Ca at 3.42 Å [distorted icosahedron]", "Al5": "8 Al at 2.67 to 3.35 Å, 5 Ag (2 at 2.78, 2 at 2.87 and 1 at 2.94 Å) and 1 Ca at 3.27 Å"}, "lowest_mixture_of_other_formulas": [{"formula": "CaAg8Al4", "space_group": "I4/mmm", "share_of_atoms": 0.5, "formation_energy_eV_per_atom": -0.183, "structure_is_from": "OQMD"}, {"formula": "Al", "share_of_atoms": 0.269}, {"formula": "CaAg2Al3", "space_group": "P6/mmm", "share_of_atoms": 0.231, "formation_energy_eV_per_atom": -0.302, "structure_is_from": "Alexandria"}], "energy_above_that_mixture_meV_per_atom": 13}, "notes_on_the_results": {"notes": ["The relaxed crystal is itself among the listed phases, one from Alexandria.", "No lower state came from starting with parallel spins."]}, "run_times": {"relaxation_and_ground_state": ["The learned potential PET-MAD, first guess at the structure, which DFT may not use (13 atoms): 9 s on 4 vCPUs (Intel Xeon).", "r²SCAN single point, 4 runs (13 atoms): from 23 s (160 k-points, light settings) to 44 s (160 k-points, spin-polarised, light settings) on 4 vCPUs, summing to 2.2 min.", "r²SCAN single point (13 atoms, 384 k-points): 13 s on 16 vCPUs (AMD EPYC).", "r²SCAN relaxation, 2 runs (13 atoms, 5 steps): 17 s (160 k-points) and 23 s (384 k-points) on 16 vCPUs (AMD EPYC).", "r²SCAN single point with band energies (13 atoms, 180 k-points, bands at 182 k-points): 17 s on 16 vCPUs (AMD EPYC).", "Together these used 28 vCPU-minutes."]}}